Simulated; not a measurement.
{"formula": "ZnC4N4H2S6", "space_group": "Pbcn", "property": "refractive index and optical absorption", "method": {"name": "r²SCAN+rVV10 by independent particles, moved to HSE06's gap, without excitons, local fields, phonons or spin–orbit coupling", "program": "dft", "known_error": "In our tests on 54 crystals with direct gaps over 1.2 eV, it missed the refractive index measured below the gap by 3% on average, while Abbe numbers were about a quarter too high, and absorption near the edge was often only half the measured."}, "notes": ["Local fields would lower the index and the absorption most for light polarised perpendicular to its layers. In our tests on four layered semiconductors, that index less the one within the layers was 0.2 to 0.6 too high, so a large birefringence may be half the real one, and a small one many times too small or of the wrong sign.", "The onsets share the error of HSE06's gap. In our tests on 150 semiconductors to which it gave 1 to 4 eV, HSE06 missed the measured gap by 0.3 eV on average, and was up to about 1 eV too narrow in ionic ones.", "The remaining notes are on the crystal's structure and ground state.", "The gap in r²SCAN+rVV10 is typically 20 to 30% too narrow, by our tests."], "values": {"refractive_index_at_long_wavelengths": 2.07, "electronic_permittivity": 4.27, "refractive_index_at_589_nm": 2.17, "refractive_index_at_589_nm_by_polarisation": {"along a": 2.37, "along b": 2.15, "along c": 1.95}, "birefringence_at_long_wavelengths": 0.359, "birefringence_at_589_nm": 0.42, "abbe_number": 13, "onset_of_direct_absorption_at_1_per_μm_eV": 3.52, "onset_above_band_gap_eV": 0.23, "onset_of_direct_absorption_at_10_per_μm_eV": 3.62, "direct_absorption_at_589_nm_per_μm": 0, "efficiency_of_an_ideal_solar_cell_0.5_μm_thick_by_direct_absorption_percent": 1.4}, "structure": {"cell": {"a": 12.688, "b": 11.572, "c": 7.499}, "sites": [["Zn", "4c", 0, 0.1522, 0.25], ["C", "8d", 0.0938, 0.3045, 0.5716], ["C", "8d", 0.2428, 0.1187, 0.2006], ["N", "8d", 0.168, 0.2293, 0.6189], ["N", "8d", 0.2413, 0.2316, 0.1919], ["H", "8d", 0.1566, 0.1417, 0.6176], ["S", "8d", 0.0287, 0.2757, 0.0073], ["S", "8d", 0.145, 0.0326, 0.287], ["S", "8d", 0.1408, 0.4416, 0.6158]], "relaxed_in": "r²SCAN+rVV10", "starting_structure": "a measured one from the Crystallography Open Database"}, "ground_state": {"method": "r²SCAN+rVV10", "program": "dft", "energy_above_hull_meV_per_atom": 253, "magnetic_order": "none"}, "notes_on_the_results": {"notes": ["Every transition is moved up by 0.73 eV, which makes the least direct gap 3.29 eV, as in HSE06. That is also its band gap.", "The transition across r²SCAN+rVV10's least direct gap, at Γ, is forbidden or nearly so: its Kane energy 2|p|²/m is under 0.01 eV. The first transition at that point whose mean Kane energy is 1 eV or more lies 0.33 eV higher.", "Some polarisation reaches 1 per μm at 3.41 eV, and at 3.56 eV all of them do, a spread of 0.15 eV. By axis, it is first reached at 3.56 eV along a, 3.41 eV along b and 3.55 eV along c.", "Up to 10 eV, the mean ε₂, smoothed by 0.1 eV, has peaks of 5.6 at 3.8 eV, 2.7 at 4.8 eV and 5.3 at 7.3 eV."]}, "run_times": {"this_property": ["HSE06 single point with band energies (68 atoms, 4 k-points, bands at 6 k-points): 47 s on 32 vCPUs (Intel Xeon).", "r²SCAN+rVV10 single point with independent-particle optics (68 atoms, 16 k-points, 395 bands, k·p interpolation between the k-points): 1.7 min on 16 vCPUs (AMD EPYC).", "r²SCAN+rVV10 single point with independent-particle optics (68 atoms, 16 k-points, 1 k-point for the optics, 111 empty bands): 48 s on 16 vCPUs (AMD EPYC).", "Together these used 65 vCPU-minutes."]}}